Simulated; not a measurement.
{"formula": "MoCrCo", "space_group": "Imma", "property": "magnetic ordering temperature, exchange couplings and magnons", "method": {"name": "r²SCAN linear response, with a classical Monte Carlo", "program": "The DFT code and UppASD 6.0.2"}, "notes": ["The spins are turned slightly, with all the electrons free to relax, and the energy is mapped on E = −Σ J e·e over pairs of unit vectors, so a positive J favours parallel spins.", "The model leaves out anisotropy, which can hold a collinear order against a small gain.", "The Curie–Weiss temperature is much rougher than an ordering temperature, and can have the wrong sign where couplings compete.", "A coupling's neighbours are the number of such pairs that an atom of its first site has, on average.", "The remaining notes are on the crystal's structure and ground state.", "r²SCAN puts the magnetic metals Cr, Fe and Co too low in energy beside many of their compounds, so one that has been made can seem unstable, most of all where that element is among its competing phases.", "r²SCAN can give a metal moments that are too large, or that the real one lacks, and can choose the wrong order."], "caution": "Some of these results are doubtful; see the notes after them.", "structure": {"cell": {"a": 4.615, "b": 4.839, "c": 6.707}, "sites": [["Mo", "4e", 0, 0.25, 0.6253], ["Cr", "4c", 0.25, 0.25, 0.25], ["Co", "4a", 0, 0, 0]], "relaxed_in": "r²SCAN", "starting_structure": "a calculated one from the Alexandria database"}, "values": {"neel_temperature_K": null, "mean_field_temperature_K": null, "curie_weiss_temperature_K": -100, "model_keeps_the_order": false, "magnon_bandwidth_meV": null, "mean_spins_with_what_they_induce_μB": {"Cr": 0.52, "Co": 1.35}, "chief_couplings": [{"pair": "Cr–Cr", "distance_Å": 2.31, "neighbours": 2, "spins": "opposed", "J_meV": -25.8}, {"pair": "Cr–Cr", "distance_Å": 4.14, "neighbours": 4, "spins": "opposed", "J_meV": -1.1}, {"pair": "Cr–Cr", "distance_Å": 4.74, "neighbours": 2, "spins": "parallel", "J_meV": 3.2}, {"pair": "Cr–Cr", "distance_Å": 4.74, "neighbours": 4, "spins": "parallel", "J_meV": -2.4}, {"pair": "Cr–Cr", "distance_Å": 4.74, "neighbours": 2, "spins": "parallel", "J_meV": 2.2}, {"pair": "Cr–Co", "distance_Å": 2.37, "neighbours": 2, "spins": "opposed", "J_meV": 13.9}, {"pair": "Cr–Co", "distance_Å": 2.37, "neighbours": 2, "spins": "parallel", "J_meV": 9.7}, {"pair": "Cr–Co", "distance_Å": 4.03, "neighbours": 4, "spins": "half opposed", "J_meV": -1.0}, {"pair": "Cr–Co", "distance_Å": 4.16, "neighbours": 4, "spins": "half opposed", "J_meV": 2.9}, {"pair": "Cr–Co", "distance_Å": 5.29, "neighbours": 8, "spins": "half opposed", "J_meV": {"from": -2.6, "to": -1.6}}, {"pair": "Co–Co", "distance_Å": 2.42, "neighbours": 2, "spins": "opposed", "J_meV": -38.9}, {"pair": "Co–Co", "distance_Å": 4.07, "neighbours": 4, "spins": "opposed", "J_meV": -2.0}, {"pair": "Co–Co", "distance_Å": 4.74, "neighbours": 6, "spins": "parallel", "J_meV": 5.6}, {"pair": "Co–Co", "distance_Å": 4.74, "neighbours": 2, "spins": "parallel", "J_meV": -0.1}]}, "ground_state": {"method": "r²SCAN", "program": "dft", "energy_above_hull_meV_per_atom": 171, "magnetic_order": "antiferromagnetic"}, "notes_on_the_results": {"notes": ["In this calculation it is a metal.", "All of one atom's couplings add up to: Cr +57.1, Co +119 meV. In such a sum each counts as positive where it favours this order. The model fades them out between 12 and 24 Å, and each sum is of the faded ones, though the chief couplings are given whole. Pairs that the crystal's symmetry relates have different couplings in this order, which no Heisenberg model on a rigid lattice would give. One cause may be that the order strains the cell, so that the pairs' lengths differ from those listed by up to 0.02 Å. The couplings are therefore averaged, and then add up to: Cr +68.2, Co +130 meV. In the model, parallel spins lie 61 meV per spin above this order, with the structure held.", "In the model this order is stable against every small turn, so no spiral, canting or other order lies lower. That is for the averaged couplings. With those that were calculated, a small turn lowers this order's energy markedly, so a canted state or another order may lie lower.", "In a classical Monte Carlo (UppASD) it orders at 351 K, against 503 K in mean field. Pairs with the small moments of Cr carry 64% of the couplings. Such moments change their size as they turn, which the model leaves out, so the temperatures are rough. Couplings that oppose this order cancel 42% of those that favour it. The Monte Carlo's figure is sensitive to errors in that share.", "Magnons, by UppASD's linear spin-wave theory without anisotropy: their band is 349 meV wide, and the lowest branch's long waves travel at up to 50 km/s. Another branch, with little or no gap, reaches 99 km/s, by the same theory in our own scripts. The second is taken as the magnons' speed. But the long waves depend too much on distant couplings for that to be given as a value. The higher magnons would be broadened by the electrons' spin flips.", "Since the couplings that were calculated leave this order far from stable, neither its ordering temperatures nor its magnons count as values.", "The response is on a k-mesh of 1,210 points, with a smearing of 0.1 eV.", "A metal's distant couplings converge slowly. In our test on 142 metals of up to 16 atoms, by the force theorem, a k-mesh 1.5 times as fine, with the couplings faded out by 36 Å, changed the mean-field temperature by a median 1%. It changed those stiffnesses and magnon speeds that we would give as values by a median 3%, and one in ten by over 14%, and it reversed the order's stability against small turns in 9 of the metals.", "The remaining notes are on the crystal's structure and ground state.", "In its magnetic order, a distortion strains the crystal by up to 0.3%, which is averaged out in the structure that is given."]}, "run_times": {"this_property": ["r²SCAN single point (6 atoms, 192 k-points, spin-polarised, light settings): 18 s on 4 vCPUs (AMD EPYC).", "r²SCAN single point with exchange couplings (6 atoms, 1,210 k-points, spin-polarised): 30 min on 16 vCPUs (Intel Xeon).", "UppASD, classical Heisenberg Monte Carlo temperature scan with the model's ground state and spin waves (4 spins and 6,180 couplings per cell, supercells of some thousands of spins): 11 min on 4 vCPUs (AMD EPYC).", "Together these used 8.9 vCPU-hours."]}}